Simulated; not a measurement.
{"formula": "VCoNiZn", "space_group": "P4mm", "property": "orbital make-up of the electronic states", "method": {"name": "r²SCAN, with Löwdin's projections of the states", "program": "our DFT code", "known_error": "In our tests on 61 crystals, our DFT code and VASP agreed within 0.05 eV on a centre and 1 point on a share nine times in ten, but another choice of orbitals often changes a share by 10 to 60% of itself, and typically moves a centre by 0.1 eV, or by 0.3 for an early metal's d and 0.7 for a metal's p."}, "notes": ["Our DFT code projects the states on free atoms' orbitals, made orthogonal by Löwdin's method, and our own script averages over energy, so counts and shares are approximate.", "A shell's centre is the mean energy of the middle 80% of its filled states, over all its element's atoms, and its marks are the means around their 10% and 90% points. Its count includes its share of the bonds, so a formally empty shell has one too.", "In our tests against measurement (in arXiv:1505.05245 and arXiv:2007.11150), r²SCAN put the d states of Zn and Cd 1.6 to 3.2 eV too high.", "Energies are from the Fermi level, and states are counted down to −12 eV, or −17 for V 3d and Zn 3d. A shell may have gaps between its marks, so its centre is a mean and needn't be a level. Weight in a distant band can pull a mark far out, and the centre too.", "Densities of states are of both spins, and are converged to about 5%, except beside narrow peaks and in dips. Those at the Fermi level are averaged over about 0.1 eV, so beside a steep edge they take in its tail.", "The rest of the states lies in shells that aren't named, such as most elements' outer s, or in no orbital, as between the atoms. Most metals' empty p shells aren't projected on, so their neighbours' counts and shares take in part of that weight.", "The remaining notes are on the crystal's structure and ground state.", "r²SCAN puts the magnetic metals Cr, Fe and Co too low in energy beside many of their compounds, so one that has been made can seem unstable, most of all where that element is among its competing phases.", "r²SCAN can give a metal moments that are too large, or that the real one lacks, and can choose the wrong order."], "caution": "The crystal's structure or ground state is in some doubt; see the notes after the results.", "values": {"filled_shells": {"V 3d": {"electrons_per_atom": 4.0, "centre_eV": -2.24, "lower_mark_eV": -4.2, "upper_mark_eV": -0.3}, "Co 3d": {"electrons_per_atom": 7.9, "centre_eV": -2.34, "lower_mark_eV": -4.1, "upper_mark_eV": -0.9}, "Ni 3d": {"electrons_per_atom": 8.9, "centre_eV": -2.33, "lower_mark_eV": -3.8, "upper_mark_eV": -1.0}, "Zn 3d": {"electrons_per_atom": 10.0, "centre_eV": -7.38, "lower_mark_eV": -7.7, "upper_mark_eV": -6.7}}, "states_at_the_fermi_level_per_eV_per_atom": 0.67, "mean_states_per_eV_per_atom_in_ranges_from_the_fermi_level": {"−1.5 to 0 eV": 0.92, "−0.3 to 0 eV": 0.72, "0 to 0.3 eV": 0.57, "0 to 1.5 eV": 0.85}, "shares_at_the_fermi_level_percent": {"V 3d": 50, "Ni 3d": 22, "Co 3d": 14, "the rest": 14}, "states_at_the_fermi_level_per_eV_per_atom_of_its_element": {"V 3d": 1.34, "Co 3d": 0.38, "Ni 3d": 0.59, "Zn 3d": 0.012}}, "structure": {"cell": {"a": 2.883, "c": 5.701}, "sites": [["V", "1a", 0, 0, 0], ["Co", "1b", 0.5, 0.5, 0.2346], ["Ni", "1b", 0.5, 0.5, 0.7523], ["Zn", "1a", 0, 0, 0.4955]], "relaxed_in": "r²SCAN", "starting_structure": "a calculated one from the Alexandria database"}, "ground_state": {"method": "r²SCAN", "program": "our DFT code", "energy_above_hull_meV_per_atom": 54, "magnetic_order": "ferromagnetic"}, "notes_on_the_results": {"notes": ["Within 1.5 eV of the Fermi level the density of states, per eV and atom and averaged over about 0.1 eV, is highest (1.27) at +1.00 eV. Within 1.5 eV of the Fermi level it is lowest (0.51) at +0.25 eV.", "The remaining notes are on the crystal's structure and ground state.", "The crystal's relaxation moved far from the starting structure."]}, "run_times": {"this_property": ["Our DFT code, r²SCAN single point with density of states (4 atoms, 864 k-points, 6,348-point k-mesh for the density of states, spin-polarised): 90 s on 4 vCPUs (AMD EPYC)."]}}